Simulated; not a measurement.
{"formula": "YWC2", "space_group": "Pnma", "property": "surface energy and work function", "of": {"face": "(1 0 1)", "termination": "Y, with C at 0.19 Å and Y at 0.88 Å beneath it as cut"}, "method": {"name": "r²SCAN on a slab", "program": "dft", "known_error": "In our r²SCAN tests, work functions were 0.2 eV too low on average and up to 0.7 (37 faces of 16 crystals), and five elements' mean surface energies within 21% of measurement; compounds' are untested."}, "notes": ["The surface stress is rough: in our test on one face of a metal, it went from 0.8 to 1.9 N/m with the mesh and the thickness.", "The cut breaks 24.3 Y–C (2.46 to 2.62 Å), 24.3 Y–W (3.23 to 3.39 Å), 9.7 Y–Y (3.55 Å) and 4.9 W–C (2.02 Å) bonds per nm², for the two new faces together.", "The slab is bare and stoichiometric. A learned potential (PET-OMat) chose its cut and starting positions, from which r²SCAN relaxed it. A reconstruction may have been missed, and no other thickness was tried.", "The values leave out spin–orbit coupling."], "caution": "Some of these results are doubtful; see the notes after them.", "structure": {"cell": {"a": 5.721, "b": 3.379, "c": 10.775}, "sites": [["Y", "4c", 0.0868, 0.25, 0.1372], ["W", "4c", 0.4026, 0.25, 0.8888], ["C", "4c", 0.1587, 0.25, 0.7529], ["C", "4c", 0.2206, 0.25, 0.4824]], "relaxed_in": "r²SCAN", "starting_structure": "a calculated one from the Materials Project", "slab": {"atoms": 48, "thickness_A": 15.2, "surface_cell": {"a": 3.38, "b": 12.2, "gamma": 90.0}}}, "values": {"surface_energy_J_per_m2": 1.9, "work_function_eV": 2.7, "tensile_surface_stress_averaged_over_directions_N_per_m": -3.2, "outer_atoms_move_out_from_slab_middle_A": {"Y": -0.22}}, "ground_state": {"method": "r²SCAN", "program": "dft", "energy_above_hull_meV_per_atom": 6, "magnetic_order": "none"}, "notes_on_the_results": {"notes": ["Relaxing forms new C–C bonds of 1.45 Å.", "It moves C atoms by up to 1.2 Å, so the values are of a face that has rearranged, and may no longer end as it was cut."]}, "run_times": {"this_property": ["The learned potential PET-OMat, first guess at the structure, which DFT may not use (16 atoms): 9 s on 4 vCPUs (Intel Xeon).", "The learned potential PET-OMat, screening and relaxations of candidate slabs, 3 runs (at most 112 atoms): from 38 s (1 face) to 3.3 min (14 faces) on 16 vCPUs, summing to 5.7 min.", "r²SCAN relaxation in a fixed cell (48 atoms, 33 k-points, cell with vacuum, 8 steps): 48 s on 16 vCPUs (AMD EPYC).", "r²SCAN single point, 3 runs: from 37 s (16 atoms, 1,120 k-points) to 2.5 min (48 atoms, 80 k-points, cell with vacuum) on 4 vCPUs, summing to 4.0 min.", "r²SCAN relaxation in a fixed cell, 2 runs (cell with vacuum): 17 s (16 atoms, 77 k-points, 6 steps) and 48 s (32 atoms, 44 k-points, 8 steps) on 16 vCPUs (AMD EPYC).", "r²SCAN single point, 3 runs: from 13 s (16 atoms, 160 k-points, cell with vacuum) to 46 s (32 atoms, 96 k-points, cell with vacuum) on 16 vCPUs (AMD EPYC), summing to 78 s.", "Together these used 2.7 vCPU-hours.", "These runs were for 3 cuts of its faces together."]}}